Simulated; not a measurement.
{"formula": "Cu6ZnSi", "space_group": "P-6m2", "property": "Bader charges", "method": {"name": "r²SCAN, with Bader's analysis of the density", "program": "our DFT code", "known_error": "In our tests on over 100 crystals, our DFT code's and VASP's mean charges of an element differed by 0.01 e in the median, and by about 0.3 e at most, in perchlorates, where our DFT code's match a calculation with all the electrons."}, "notes": ["A Bader charge is not an oxidation state: in a salt it's usually smaller, and in an alloy it also counts how the atoms share the space.", "Our own script averages the atoms' charges, and gives any maximum of the density on a bond between two like atoms of a non-metal or metalloid to those atoms.", "Electrons between the atoms, as in an electride, count as an atom's unless the density has a maximum there."], "values": {"mean_charges_e": {"Cu": -0.04, "Zn": 0.24, "Si": 0.02}, "mean_basin_volumes_Å3": {"Cu": 11.5, "Zn": 11.4, "Si": 13.5}}, "structure": {"cell": {"a": 5.107, "c": 4.151}, "sites": [["Cu", "3j", 0.4985, 0.5015, 0], ["Cu", "3k", 0.8323, 0.1677, 0.5], ["Zn", "1a", 0, 0, 0], ["Si", "1d", "1/3", "2/3", 0.5]], "relaxed_in": "r²SCAN", "starting_structure": "a calculated one from the Alexandria database"}, "ground_state": {"method": "r²SCAN", "program": "our DFT code", "energy_above_hull_meV_per_atom": 11, "magnetic_order": "none"}, "run_times": {"this_property": ["Our DFT code, r²SCAN single point with Bader charges (8 atoms, 1,200 k-points): 45 s on 4 vCPUs (AMD EPYC)."]}}